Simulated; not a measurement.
{"formula": "Mo5B2P", "space_group": "I4/mcm", "property": "surface energy and work function", "of": {"face": "(1 0 1)", "terminations": ["Mo, with P at 0.30 Å beneath it as cut", "B, with Mo at 0.48 Å beneath it as cut"]}, "method": {"name": "r²SCAN on a slab", "program": "dft", "known_error": "In our r²SCAN tests, work functions were 0.2 eV too low on average and up to 0.7 (37 faces of 16 crystals), and five elements' mean surface energies within 21% of measurement; compounds' are untested."}, "notes": ["The surface stress is rough: in our test on one face of a metal, it went from 0.8 to 1.9 N/m with the mesh and the thickness.", "The slab's two sides differ, so its energy and stress are their means, and any pair of numbers is in the order of the terminations.", "The slab is bare and stoichiometric. A learned potential (PET-OMat) chose its cut and starting positions, from which r²SCAN relaxed it, with its middle held. A reconstruction may have been missed, and no other thickness was tried."], "structure": {"cell": {"a": 5.972, "c": 11.091}, "sites": [["Mo", "4c", 0, 0, 0], ["Mo", "16l", 0.1664, 0.6664, 0.14], ["B", "8h", 0.3818, 0.8818, 0], ["P", "4a", 0, 0, 0.25]], "relaxed_in": "r²SCAN", "starting_structure": "a calculated one from the Materials Cloud three-dimensional crystals database, as copied in the data set Massive Atomic Diversity", "slab": {"atoms": 32, "thickness_A": 10.5, "surface_cell": {"a": 5.97, "b": 6.97, "gamma": 115.4}}}, "values": {"mean_surface_energy_J_per_m2": 2.87, "work_function_eV": [3.86, 4.54], "mean_tensile_surface_stress_averaged_over_directions_N_per_m": 2.7, "outer_atoms_move_out_from_slab_middle_A": [{"Mo": -0.23}, {"B": -0.16}]}, "ground_state": {"method": "r²SCAN", "program": "dft", "energy_above_hull_meV_per_atom": 0, "magnetic_order": "none"}, "notes_on_the_results": {"notes": ["The cut breaks 39.9 Mo–Mo (2.71 to 3.15 Å), 18.6 Mo–B (2.32 to 2.39 Å) and 13.3 Mo–P (2.54 to 2.77 Å) bonds per nm², for the two new faces together.", "Another cut of this face gives 2.91 J/m², as the mean of its two sides.", "Another cut of this face gives 2.9 J/m²."]}, "run_times": {"this_property": ["The learned potential PET-OMat, first guess at the structure, which DFT may not use (16 atoms): 7 s on 4 vCPUs (AMD EPYC).", "The learned potential PET-OMat, screening and relaxations of candidate slabs, 3 runs (at most 112 atoms): from 75 s (1 face) to 1.7 min (13 faces) on 16 vCPUs, summing to 4.2 min.", "r²SCAN relaxation in a fixed cell, 7 runs (cell with vacuum): from 24 s (32 atoms, 49 k-points, 5 steps) to 4.2 min (96 atoms, 18 k-points, 7 steps) on 16 vCPUs (AMD EPYC), summing to 12 min.", "r²SCAN single point, 14 runs: from 16 s (16 atoms, 1,024 k-points) to 3.4 min (96 atoms, 32 k-points, cell with vacuum) on 16 vCPUs (AMD EPYC), summing to 16 min.", "Together these used 8.6 vCPU-hours.", "These runs were for 7 cuts of its faces together."]}}